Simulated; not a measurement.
{"formula": "TiRhAs", "space_group": "P-62m", "property": "orbital make-up of the electronic states", "method": {"name": "r²SCAN, with Löwdin's projections of the states", "program": "our DFT code", "known_error": "In our tests on 61 crystals, our DFT code and VASP agreed within 0.05 eV on a centre and 1 point on a share nine times in ten, but another choice of orbitals often changes a share by 10 to 60% of itself, and typically moves a centre by 0.1 eV, or by 0.3 for an early metal's d and 0.7 for a metal's p."}, "notes": ["Our DFT code projects the states on free atoms' orbitals, made orthogonal by Löwdin's method, and our own script averages over energy, so counts and shares are approximate.", "A shell's centre is the mean energy of the middle 80% of its filled states, over all its element's atoms, and its marks are the means around their 10% and 90% points. Its count includes its share of the bonds, so a formally empty shell has one too.", "Energies are from the Fermi level, and states are counted down to −12 eV, or −17 for Ti 3d, As 4s and As 4p. A shell may have gaps between its marks, so its centre is a mean and needn't be a level. Weight in a distant band can pull a mark far out, and the centre too.", "Densities of states are of both spins, and are converged to about 5%, except beside narrow peaks and in dips. Those at the Fermi level are averaged over about 0.1 eV, so beside a steep edge they take in its tail.", "The rest of the states lies in shells that aren't named, such as most elements' outer s, or in no orbital, as between the atoms. Most metals' empty p shells aren't projected on, so their neighbours' counts and shares take in part of that weight."], "values": {"filled_shells": {"Ti 3d": {"electrons_per_atom": 2.9, "centre_eV": -2.18, "lower_mark_eV": -6.0, "upper_mark_eV": -0.3}, "Rh 4d": {"electrons_per_atom": 8.3, "centre_eV": -3.13, "lower_mark_eV": -5.6, "upper_mark_eV": -1.0}, "As 4s": {"electrons_per_atom": 1.5, "centre_eV": -12.65, "lower_mark_eV": -13.2, "upper_mark_eV": -9.1}, "As 4p": {"electrons_per_atom": 3.7, "centre_eV": -4.92, "lower_mark_eV": -6.7, "upper_mark_eV": -1.7}}, "states_at_the_fermi_level_per_eV_per_atom": 0.44, "mean_states_per_eV_per_atom_in_ranges_from_the_fermi_level": {"−1.5 to 0 eV": 0.59, "−0.3 to 0 eV": 0.77, "0 to 0.3 eV": 0.48, "0 to 1.5 eV": 0.92}, "shares_at_the_fermi_level_percent": {"Ti 3d": 55, "Rh 4d": 32, "As 4p": 8, "As 4s": 1, "the rest": 4}, "states_at_the_fermi_level_per_eV_per_atom_of_its_element": {"Ti 3d": 0.73, "Rh 4d": 0.42, "As 4s": 0.009, "As 4p": 0.11}}, "structure": {"cell": {"a": 6.467, "c": 3.73}, "sites": [["Ti", "3f", 0.4106, 0, 0], ["Rh", "3g", 0.7401, 0, 0.5], ["As", "1a", 0, 0, 0], ["As", "2d", "1/3", "2/3", 0.5]], "relaxed_in": "r²SCAN", "starting_structure": "a calculated one from the Open Quantum Materials Database"}, "ground_state": {"method": "r²SCAN", "program": "our DFT code", "energy_above_hull_meV_per_atom": 99, "magnetic_order": "none"}, "notes_on_the_results": {"notes": ["Within 1.5 eV of the Fermi level the density of states, per eV and atom and averaged over about 0.1 eV, is highest (1.54) at +1.25 eV. It stays above half of that from +0.48 to +1.43 eV. Within 1.5 eV of the Fermi level it is lowest (0.33) at −1.00 eV.", "The remaining notes are on the crystal's structure and ground state.", "The crystal lies 99 meV per atom above another structure of this formula, one from OQMD in space group F-43m.", "Another structure of this formula, a measured one (COD 1008991) in space group Pnma, lies 46 meV per atom below the crystal."]}, "run_times": {"this_property": ["Our DFT code, r²SCAN single point with density of states (9 atoms, 490 k-points, 2,592-point k-mesh for the density of states): 49 s on 16 vCPUs (Intel Xeon)."]}}